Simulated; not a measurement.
{"series": "Capture at the levels of Sn_Hf–Ti_Hf in monoclinic HfO₂", "what_changes": "the charge", "about": "These values are gathered from the members' own records, and the series may have further members that aren't given here. A pair of members is compared in the methods that have both. The methods disagree on it if two put it in opposite orders, each by more than any stated margin, and it's otherwise too close to tell if one is within that margin. Signs are counted likewise. A percentage is null where the mean size is within the margin. Agreement between methods doesn't show that they're right.", "quantities": [{"quantity": "the level above the valence band, in eV", "methods_and_checks": ["DFT, in supercells of 120 to 224 sites, with the screened hybrid HSE06, r²SCAN with 1/ε∞ of exact exchange (DD-r²SCAN), the middle-range hybrid HISS and plain r²SCAN. Each has its own band edges and its own curves, along the line between the two charges' minima. A small v is a vacancy. HSE06's levels passed their lab check, missing 55 measured ones, mostly in Si, Ge and GaN, by 0.13 eV on average (10% of the gap), while HISS's and r²SCAN's failed it. HSE06's differences within a host missed by 0.14 eV, nearly their own mean size, its only three in oxides were about 0.4 eV too shallow, and no gate oxide or silicon nitride was checked."], "members": [{"member": "(+1/0)", "note": "Its own record has further notes.", "HSE06": 0.37, "DD-r²SCAN": 0.85, "HISS": 0.88}, {"member": "(0/-1)", "HSE06": 3.73, "DD-r²SCAN": 4.04, "HISS": 3.9, "r²SCAN": 3.3}, {"member": "(-1/-2)", "note": "-2 is never the stable charge. Its own record has further notes.", "HSE06": 4.9, "DD-r²SCAN": 5.45, "HISS": 5.66, "r²SCAN": 4.12}, {"member": "(-2/-3)", "note": "-2 is never the stable charge. Its own record has further notes.", "HSE06": 4.42, "DD-r²SCAN": 4.96, "HISS": 5.13, "r²SCAN": 3.71}], "agreement": {"margin": 0.03, "all methods": {"on_each_member's_sign": {"agree": 4, "disagree": 0}, "on_each_pair's_order": {"agree": 6, "disagree": 0}}, "DD-r²SCAN against HSE06": {"on_each_member's_sign": {"agree": 4, "disagree": 0}, "on_each_pair's_order": {"agree": 6, "disagree": 0}, "mean_difference": 0.47, "mean_absolute_difference_as_percent_of_the_mean_size": 14.0, "mean_absolute_difference_in_changes_between_members_as_percent_of_their_mean_size": 5.5}, "HISS against HSE06": {"on_each_member's_sign": {"agree": 4, "disagree": 0}, "on_each_pair's_order": {"agree": 6, "disagree": 0}, "mean_difference": 0.537, "mean_absolute_difference_as_percent_of_the_mean_size": 16.0, "mean_absolute_difference_in_changes_between_members_as_percent_of_their_mean_size": 13.8}, "r²SCAN against HSE06": {"on_each_member's_sign": {"disagree": 0}, "on_each_pair's_order": {"disagree": 0}, "mean_difference": -0.64, "mean_absolute_difference_as_percent_of_the_mean_size": 14.7, "mean_absolute_difference_in_changes_between_members_as_percent_of_their_mean_size": 29.9}}}, {"quantity": "the mean of the two charges' relaxation energies, in eV", "methods_and_checks": ["DFT, in supercells of 120 to 224 sites, with the screened hybrid HSE06, r²SCAN with 1/ε∞ of exact exchange (DD-r²SCAN), the middle-range hybrid HISS and plain r²SCAN. Each has its own band edges and its own curves, along the line between the two charges' minima. A small v is a vacancy. These missed their lab check: 20 in HSE06, mostly in GaN, were too large by 0.17 eV on average (53% of their mean), as an offset and not a factor, though changes within a host were good to 28%."], "members": [{"member": "(+1/0)", "note": "Its own record has further notes. HSE06's, DD-r²SCAN's and HISS's rest on an extended curve.", "HSE06": 1.19, "DD-r²SCAN": 1.27, "HISS": 1.45}, {"member": "(0/-1)", "DD-r²SCAN": 1.05, "HISS": 1.11, "r²SCAN": 0.86}, {"member": "(-1/-2)", "note": "-2 is never the stable charge. Its own record has further notes. HSE06's, DD-r²SCAN's, HISS's and r²SCAN's rest on an extended curve.", "HSE06": 1.23, "DD-r²SCAN": 1.33, "HISS": 1.44, "r²SCAN": 0.92}, {"member": "(-2/-3)", "note": "-2 is never the stable charge. Its own record has further notes.", "HSE06": 1.15, "DD-r²SCAN": 1.21, "HISS": 1.27, "r²SCAN": 1.04}]}, {"quantity": "the classical barrier to capturing an electron, in eV, where the level is in the gap and the curves give one under 2.5", "methods_and_checks": ["DFT, in supercells of 120 to 224 sites, with the screened hybrid HSE06, r²SCAN with 1/ε∞ of exact exchange (DD-r²SCAN), the middle-range hybrid HISS and plain r²SCAN. Each has its own band edges and its own curves, along the line between the two charges' minima. A small v is a vacancy. These missed their lab check: half of 16 in HSE06 were 0.12 to 2.3 eV where the measured activation energy is under 0.09, so a high one doesn't show that the real capture is slow."], "members": [{"member": "(+1/0)", "note": "Its own record has further notes. HSE06's is over 2.5."}, {"member": "(0/-1)", "note": "HSE06's rests on an extended curve.", "r²SCAN": 0.07}, {"member": "(-1/-2)", "note": "-2 is never the stable charge. Its own record has further notes. HSE06's, DD-r²SCAN's, HISS's and r²SCAN's rest on an extended curve.", "HSE06": 0.02, "DD-r²SCAN": 0.0, "HISS": 0.04, "r²SCAN": 0.06}, {"member": "(-2/-3)", "note": "-2 is never the stable charge. Its own record has further notes.", "HSE06": 0.01, "DD-r²SCAN": 0.05, "HISS": 0.01, "r²SCAN": 0.0}]}, {"quantity": "the classical barrier to capturing a hole, in eV, where the level is in the gap and the curves give one under 2.5", "methods_and_checks": ["DFT, in supercells of 120 to 224 sites, with the screened hybrid HSE06, r²SCAN with 1/ε∞ of exact exchange (DD-r²SCAN), the middle-range hybrid HISS and plain r²SCAN. Each has its own band edges and its own curves, along the line between the two charges' minima. A small v is a vacancy. These missed their lab check: half of 16 in HSE06 were 0.12 to 2.3 eV where the measured activation energy is under 0.09, so a high one doesn't show that the real capture is slow."], "members": [{"member": "(+1/0)", "note": "Its own record has further notes. HSE06's, DD-r²SCAN's and HISS's rest on an extended curve.", "DD-r²SCAN": 0.03, "HISS": 0.05}, {"member": "(0/-1)"}, {"member": "(-1/-2)", "note": "-2 is never the stable charge. Its own record has further notes. HSE06's rests on an extended curve."}, {"member": "(-2/-3)", "note": "-2 is never the stable charge. Its own record has further notes. HSE06's is over 2.5."}]}]}